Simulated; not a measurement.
{"formula": "MgSnN2", "space_group": "Pna2_1", "property": "surface energy and band edges", "of": {"face": "(0 1 0)", "termination": "MgSnN2, with MgSnN2 at 1.72 Å beneath it as cut", "pattern": "2 of 2 that end so"}, "method": {"name": "r²SCAN on a slab, with HSE06 for the band edges that are marked so", "program": "dft", "known_error": "In our tests on ten faces, ionisation energies were on average 0.4 eV off in HSE06 and 0.8 in r²SCAN, and up to 1.1 and 1.7 too low (MgO), and seven faces' affinities 0.3 and 0.4 eV off on average, and up to 0.9 and 1.2; the surface energy is untested."}, "notes": ["The band edges are the crystal's own, and leave out the face's states in the gap.", "The cut breaks 6.2 Mg–N (2.10 Å) and 6.2 Sn–N (2.06 Å) bonds per nm², for the two new faces together.", "The slab is bare and stoichiometric. A learned potential (PET-OMat) chose its cut and starting positions, from which r²SCAN relaxed it, with its middle held. A reconstruction may have been missed.", "The values leave out spin–orbit coupling.", "The remaining notes are on the crystal's structure and ground state.", "The gap in r²SCAN is typically 20 to 30% too narrow, by our tests."], "structure": {"cell": {"a": 5.913, "b": 6.878, "c": 5.477}, "sites": [["Mg", "4a", 0.0831, 0.1246, 0], ["Sn", "4a", 0.0834, 0.6257, 0.0029], ["N", "4a", 0.0788, 0.6221, 0.382], ["N", "4a", 0.0852, 0.1276, 0.3843]], "relaxed_in": "r²SCAN", "starting_structure": "a calculated one from the Materials Project", "slab": {"atoms": 48, "thickness_A": 20.6, "surface_cell": {"a": 5.48, "b": 5.91, "gamma": 90.0}}}, "values": {"surface_energy_J_per_m2": 1.8, "ionisation_energy_eV": 5.59, "electron_affinity_eV": 4.01, "ionisation_energy_hse06_eV": 6.0, "electron_affinity_hse06_eV": 3.73, "gap_at_face_eV": 1.48, "empty_surface_states_below_conduction_bottom_eV": 0.1, "tensile_surface_stress_averaged_over_directions_N_per_m": -0.5, "outer_atoms_move_out_from_slab_middle_A": {"N": -0.02, "Sn": -0.18, "Mg": -0.12}}, "ground_state": {"method": "r²SCAN", "program": "dft", "energy_above_hull_meV_per_atom": 0, "magnetic_order": "none"}, "notes_on_the_results": {"notes": ["Another cut of this face gives 1.77 J/m²."]}, "run_times": {"this_property": ["The learned potential PET-OMat, first guess at the structure, which DFT may not use (16 atoms): 10 s on 4 vCPUs (AMD EPYC).", "The learned potential PET-OMat, screening and relaxations of candidate slabs, 5 runs (at most 128 atoms): from 33 s (1 face) to 7.1 min (13 faces) on 16 vCPUs (AMD EPYC), summing to 12 min.", "r²SCAN relaxation in a fixed cell, 6 runs (cell with vacuum): from 12 s (32 atoms, 9 k-points, 4 steps) to 42 s (48 atoms, 20 k-points, 4 steps) on 16 vCPUs (AMD EPYC), summing to 2.1 min.", "r²SCAN single point, 10 runs: from 18 s (48 atoms, 12 k-points, cell with vacuum) to 4.3 min (80 atoms, 60 k-points, cell with vacuum) on 16 vCPUs (AMD EPYC), summing to 9.9 min.", "r²SCAN single point, 9 runs: from 11 s (16 atoms, 72 k-points) to 49 s (32 atoms, 16 k-points, cell with vacuum) on 4 vCPUs (AMD EPYC), summing to 3.8 min.", "r²SCAN single point with band energies, 3 runs (48 atoms, cell with vacuum): from 45 s (16 k-points, bands at 28 k-points) to 73 s (30 k-points, bands at 29 k-points) on 16 vCPUs (AMD EPYC), summing to 3.0 min.", "r²SCAN single point with band energies, 2 runs (16 atoms, bands at 1 k-point): 10 s (36 k-points) and 12 s (54 k-points) on 4 vCPUs (AMD EPYC).", "HSE06 single point (16 atoms, 54 k-points): 24 s on 16 vCPUs (AMD EPYC).", "HSE06 single point, 3 runs (32 atoms, 9 k-points, cell with vacuum): 3.4 to 4.7 min each on 16 vCPUs (AMD EPYC), summing to 12 min.", "Together these used 11 vCPU-hours.", "These runs were for 5 cuts of its faces together."]}}